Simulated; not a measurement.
{"material": "amorphous Si₅₀N₃₉H₁₁ at 2.552 g/cm³", "family": "covalent amorphous films", "design": {"base": "Si", "second": "N", "second_percent": 39, "third": "H", "third_percent": 11, "fourth": null, "fourth_percent": 0, "packing": 94}, "nominal_atomic_percent": {"H": 11.0, "N": 39.0, "Si": 50.0}, "method": "One cell of this glass, which learned potentials quenched from the melt and DFT then relaxed. One cell's values scatter about the glass's. Springs hindered gas molecules from forming while it was hot, and where there is Si they also hinder any O from bonding to C or H. The density is an input. So fast a quench leaves far more dangling bonds than a real film has, and the composition may really crystallise or unmix. VASP then calculated the cells in r²SCAN+rVV10 at one k-point, without spin. A learned potential proposes how the ions follow a strain or a field, and directions in which it slides are pinned. That can leave one cell's modulus a fifth too high. The moduli are Voigt's averages, an upper bound. Neighbours are counted within 0.4 Å of the sum of their covalent radii but not across four-membered rings, and their means are over the atoms other than hydrogen. The mean bond length averages each kind of bond's median, and leaves out bonds to hydrogen. The formation energy is from the elements' crystals and molecules, with no correction. The electrons' responses are plain r²SCAN's. The spectrum is of independent electrons on a finer mesh, with the empty bands raised by HSE06's shift. The index is at 633 nm, from ε∞ in a finite field, with that spectrum's dispersion.", "check_against_measurements": {"summary": "Against measurements on deposited films, at their measured densities, this method's mean error, and its root-mean-square error in a change, were: Young's modulus 15% high and 31% (9 cases, and 4 with no value); index 31% high and 76% (10 cases, and 7 with no value); dielectric constant κ 4% low and 23% (13 cases, and 1 with no value). Over amorphous materials of all sorts, they were 1% high and 2% for 50 bond lengths, and 1% high and 13% for 53 coordination numbers. The index did no better than predicting no change. No formation energy or thermal conductivity was compared.", "properties": {"Young's modulus": {"bar": "missed, with an error in a change of 31%, against a bar of 22% and 143% for predicting no change", "least_change_taken_as_resolved": "37%"}, "dielectric constant κ": {"bar": "missed, with an error in a change of 23%, against a bar of 15% and 40% for predicting no change", "least_change_taken_as_resolved": "27%"}, "mean bond length": {"bar": "missed, with an error in a change of 2.7% among films, against a bar of 2% and 22% for predicting no change", "least_change_taken_as_resolved": "4%"}, "mean coordination number": {"bar": "missed, with an error in a change of 13% (15% among films), against a bar of 10% and 69% for predicting no change", "least_change_taken_as_resolved": "17%"}}, "failed": {"refractive index": "an error in a change of 76%, against a bar of 3.5% and 18% for predicting no change"}}, "atoms_in_the_cell": {"H": 11, "N": 43, "Si": 54}, "density_g_per_cm3": 2.552, "youngs_modulus_gpa": 180.93, "mean_coordination": 3.536, "mean_bond_length_angstrom": 1.903, "formation_energy_ev_per_atom": -0.674, "pressure_gpa": -3.914, "bulk_modulus_gpa": 112.778, "shear_modulus_gpa": 73.393, "failures": [], "structure_from_the_learned_potential": {"cubic_cell_side_angstrom": 11.149, "positions_angstrom": {"H": [[6.008, 7.093, 6.741], [1.025, 2.453, 7.581], [5.304, 4.404, 10.286], [3.473, 10.997, 1.127], [3.823, 3.067, 2.9], [1.723, 5.24, 3.109], [5.795, 10.408, 1.128], [3.139, 1.709, 4.112], [3.716, 0.113, 3.677], [4.292, 6.613, 10.241], [1.974, 7.109, 7.914]], "N": [[6.518, 10.858, 3.592], [7.8, 9.318, 10.767], [5.355, 10.016, 6.116], [6.21, 1.764, 1.486], [3.219, 8.748, 11.027], [7.128, 0.94, 5.861], [10.512, 5.128, 6.496], [2.132, 5.443, 5.902], [10.292, 9.507, 0.908], [4.546, 5.519, 4.623], [7.551, 10.127, 7.921], [0.392, 7.665, 5.965], [3.445, 7.855, 5.899], [8.987, 7.515, 7.483], [5.082, 4.195, 0.12], [2.939, 1.962, 9.218], [1.367, 10.938, 10.736], [8.091, 9.384, 5.233], [4.314, 8.398, 8.285], [1.325, 3.424, 7.583], [3.759, 10.845, 9.37], [8.306, 11.145, 1.654], [10.911, 0.999, 1.672], [8.767, 2.724, 2.361], [5.496, 8.108, 3.859], [3.872, 10.254, 3.667], [1.3, 0.178, 7.746], [3.132, 6.149, 1.212], [10.426, 9.015, 3.749], [6.645, 7.225, 9.227], [9.267, 0.749, 4.193], [5.667, 7.807, 0.846], [2.713, 7.667, 3.463], [6.23, 5.866, 2.467], [10.226, 9.97, 6.657], [5.715, 1.28, 8.11], [6.336, 3.27, 3.926], [7.985, 8.348, 2.42], [9.065, 6.838, 4.798], [1.513, 10.097, 5.026], [2.043, 4.368, 10.347], [0.35, 7.054, 1.886], [1.55, 9.623, 2.128]], "Si": [[8.269, 5.282, 4.629], [0.044, 8.764, 2.174], [2.401, 9.405, 3.623], [8.644, 5.469, 10.984], [6.346, 8.417, 10.492], [9.382, 1.102, 2.48], [4.037, 7.325, 0.364], [10.132, 1.767, 5.389], [8.83, 8.352, 4.0], [0.468, 4.008, 11.145], [7.809, 10.661, 9.594], [7.069, 2.993, 2.336], [0.051, 9.259, 5.338], [9.638, 4.158, 3.015], [4.544, 1.242, 9.388], [0.804, 2.412, 1.84], [10.511, 5.668, 1.302], [1.936, 6.527, 2.428], [4.48, 4.681, 7.954], [3.635, 4.548, 5.796], [4.325, 9.288, 9.746], [3.217, 4.566, 0.499], [8.166, 6.503, 8.747], [8.661, 9.193, 6.916], [9.564, 3.37, 10.034], [10.916, 11.081, 0.271], [6.151, 3.002, 7.621], [10.078, 6.761, 6.237], [6.606, 0.165, 1.936], [6.031, 2.29, 5.378], [0.369, 3.16, 4.129], [8.171, 4.105, 8.257], [6.354, 11.131, 7.062], [4.986, 2.253, 0.36], [0.862, 4.352, 6.179], [2.525, 3.599, 8.842], [1.963, 7.07, 6.441], [6.651, 4.878, 1.108], [10.719, 0.342, 7.374], [4.097, 7.201, 4.435], [8.592, 9.503, 1.157], [3.104, 2.611, 1.688], [6.359, 7.591, 2.409], [9.685, 0.95, 9.638], [6.092, 5.027, 3.999], [7.858, 11.05, 4.691], [3.959, 9.232, 6.821], [3.608, 1.976, 5.495], [5.382, 9.803, 4.346], [2.15, 0.388, 9.27], [2.391, 10.947, 6.376], [5.353, 6.999, 8.077], [2.435, 10.057, 0.691], [9.204, 3.904, 6.247]]}}, "structure_relaxed_by_dft": {"cubic_cell_side_angstrom": 11.149, "positions_angstrom": {"H": [[5.994, 7.03, 6.744], [1.03, 2.447, 7.547], [5.331, 4.419, 10.274], [3.484, 11.03, 1.164], [3.882, 2.984, 2.888], [1.739, 5.22, 3.124], [5.765, 10.389, 1.13], [3.012, 1.736, 4.101], [3.712, 0.12, 3.665], [4.274, 6.61, 10.237], [1.995, 7.083, 7.942]], "N": [[6.52, 10.862, 3.574], [7.794, 9.284, 10.783], [5.349, 10.026, 6.09], [6.227, 1.772, 1.455], [3.246, 8.767, 11.047], [7.111, 0.96, 5.814], [10.513, 5.131, 6.5], [2.117, 5.447, 5.871], [10.304, 9.513, 0.911], [4.564, 5.518, 4.639], [7.523, 10.179, 7.914], [0.391, 7.674, 5.992], [3.441, 7.851, 5.911], [8.972, 7.52, 7.496], [5.115, 4.203, 0.111], [2.97, 1.949, 9.201], [1.392, 10.922, 10.747], [8.099, 9.391, 5.239], [4.332, 8.407, 8.287], [1.323, 3.424, 7.568], [3.794, 10.843, 9.384], [8.312, 11.136, 1.657], [10.92, 0.993, 1.658], [8.782, 2.724, 2.37], [5.497, 8.114, 3.862], [3.868, 10.259, 3.661], [1.312, 0.138, 7.763], [3.129, 6.143, 1.219], [10.439, 9.009, 3.764], [6.638, 7.194, 9.234], [9.275, 0.743, 4.188], [5.676, 7.759, 0.864], [2.724, 7.669, 3.469], [6.229, 5.856, 2.489], [10.217, 9.972, 6.68], [5.643, 1.356, 7.991], [6.337, 3.278, 3.894], [7.999, 8.342, 2.436], [9.073, 6.843, 4.815], [1.517, 10.105, 5.042], [2.07, 4.361, 10.338], [0.363, 7.058, 1.906], [1.557, 9.625, 2.141]], "Si": [[8.301, 5.289, 4.614], [0.049, 8.774, 2.18], [2.399, 9.412, 3.634], [8.68, 5.478, 10.992], [6.376, 8.376, 10.519], [9.391, 1.093, 2.472], [4.038, 7.328, 0.377], [10.14, 1.745, 5.4], [8.836, 8.356, 4.015], [0.475, 4.03, 11.118], [7.51, 10.777, 9.678], [7.085, 3.006, 2.307], [0.05, 9.269, 5.359], [9.648, 4.168, 3.017], [4.612, 1.218, 9.382], [0.818, 2.394, 1.82], [10.528, 5.677, 1.321], [1.945, 6.522, 2.449], [4.44, 4.696, 7.959], [3.623, 4.557, 5.793], [4.368, 9.29, 9.763], [3.242, 4.57, 0.496], [8.171, 6.498, 8.757], [8.632, 9.223, 6.948], [9.572, 3.325, 10.015], [10.916, 11.074, 0.235], [6.122, 3.053, 7.556], [10.072, 6.77, 6.266], [6.607, 0.156, 1.907], [6.005, 2.283, 5.323], [0.347, 3.135, 4.118], [8.162, 4.094, 8.249], [6.353, 0.005, 7.034], [4.996, 2.259, 0.334], [0.851, 4.349, 6.162], [2.533, 3.578, 8.833], [1.959, 7.065, 6.46], [6.646, 4.908, 1.102], [10.717, 0.327, 7.428], [4.104, 7.204, 4.447], [8.598, 9.489, 1.137], [3.113, 2.614, 1.675], [6.375, 7.586, 2.427], [9.608, 0.865, 9.643], [6.12, 5.034, 4.027], [7.86, 11.05, 4.677], [3.975, 9.235, 6.82], [3.584, 1.972, 5.456], [5.382, 9.816, 4.333], [2.176, 0.385, 9.285], [2.398, 10.954, 6.385], [5.341, 6.983, 8.086], [2.458, 10.071, 0.716], [9.19, 3.903, 6.243]]}}, "run_times": ["melt and quenches on learned NEPs in LAMMPS, and an anneal on PET-MAD-S 1.6, 6 runs (108 atoms): 4,968 to 5,400 s each on 4 vCPUs (AMD EPYC).", "r²SCAN+rVV10 relaxation in VASP, 6 runs (108 atoms): 261 to 1,610 s each on 16 vCPUs (AMD EPYC, Intel Xeon).", "r²SCAN response to a field in VASP, 3 runs (108 atoms): 1,334 to 2,226 s each on 16 vCPUs (AMD EPYC).", "r²SCAN response to a field in VASP (again, by damped steps, as the Born charges had missed their sum rule) (108 atoms): 6,407 s on 16 vCPUs (AMD EPYC).", "r²SCAN+rVV10 force constants in VASP, 3 runs (108 atoms): 439 to 738 s each on 16 vCPUs (AMD EPYC).", "r²SCAN+rVV10 elastic constants in VASP, 6 runs (108 atoms): 670 to 1,349 s each on 16 vCPUs (AMD EPYC).", "HSE06 levels in VASP, 4 runs (108 atoms): 96 to 148 s each on 16 vCPUs (AMD EPYC).", "r²SCAN optical spectrum in VASP, 4 runs (108 atoms): 345 to 515 s each on 16 vCPUs (AMD EPYC, Intel Xeon).", "r²SCAN response to a field in VASP, with no result: 110 s on 16 vCPUs (Intel Xeon)."]}